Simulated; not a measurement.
{"formula": "Y2Rh3ZnGa4", "space_group": "P-4m2", "property": "optical response and colour of a metal", "method": {"name": "r²SCAN", "program": "dft", "known_error": "In our tests on 21 metals, its reflectance near 633 nm missed the measured one by 4 percentage points in the median, but by 19 to 28 in copper, TiN and AuAl₂, and in an earlier test by 38 in VN."}, "notes": ["The spectrum is that of independent particles, without local fields or spin–orbit coupling. The free electrons' damping isn't calculated, but taken as 0.1 eV. The transitions between bands are smeared by 0.1 eV, and their lifetimes, which would smooth peaks and dips, are left out.", "A reflectance is a flat surface's at normal incidence, and the colour is that of its mirror reflection in daylight. They and ε are means over polarisations. The film is free-standing and has that mean ε, and the sunlight is AM1.5G. The sphere is far smaller than the wavelength, and a value for a range is a mean over photon energy.", "The lowest plasmon is taken as the first energy at which ε₁ rises through zero with an ε₂ under 2, or under 5 if that zero is sharp. The strongest peak of energy loss can lie far higher. Over 8 eV ε₁ often grazes zero, so the plasmon can be many eV wide, and another zero could have counted. Its energy hasn't been tested against measurement."], "values": {"unscreened_plasma_energy_of_free_electrons_eV": 4.59, "least_unscreened_plasma_energy_over_polarisations_eV": 2.89, "polarisation_of_plasmon_and_onset": "across c", "lowest_plasmon_eV": 14.54, "interband_onset_eV": null, "reflectance_percent": {"450 nm": 54, "550 nm": 51, "633 nm": 61, "650 nm": 63}, "permittivity_at_633_nm": {"ε1": -7.7, "ε2": 12}, "interband_ε2": {"0.5 eV": 89, "0.75 eV": 57, "1 eV": 33, "1.25 eV": 28, "1.5 eV": 19, "2 eV": 11, "3 eV": 9.4, "5 eV": 6.9}, "plasmonic_quality_−ε1/ε2_at_633_nm": 0.63, "colour_CIELAB": {"L*": 78, "a*": 6, "b*": 0, "C*": 6}, "sunlight_absorbed_by_an_opaque_piece_percent": 34, "daylight_through_a_10_nm_film_percent": 35, "width_of_hyperbolic_range_eV": 0.0, "absorption_of_a_small_sphere_in_water_um2_per_um3": {"400 to 700 nm": 23, "700 to 1350 nm": 4.6}, "mean_interband_ε2_from_800_to_2500_nm": 41}, "structure": {"cell": {"a": 4.006, "c": 11.041}, "sites": [["Y", "2g", 0, 0.5, 0.2576], ["Rh", "1a", 0, 0, 0], ["Rh", "2g", 0, 0.5, 0.6374], ["Zn", "1b", 0.5, 0.5, 0], ["Ga", "1c", 0.5, 0.5, 0.5], ["Ga", "1d", 0, 0, 0.5], ["Ga", "2g", 0, 0.5, 0.8625]], "relaxed_in": "r²SCAN", "starting_structure": "a calculated one from the Alexandria database"}, "ground_state": {"method": "r²SCAN", "program": "dft", "energy_above_hull_meV_per_atom": 78, "magnetic_order": "none"}, "notes_on_the_results": {"notes": ["The free electrons' plasma energy is 4.59 eV (5.2 across c and 2.9 along c). The plasmon is given for light polarised across c, where the crystal conducts best. That polarisation's ε₁ first rises through zero at 3.85 eV, but with an ε₂ of 6.7 that is too damped to count as a plasmon. The lowest zero that is sharp, or has little loss, is the plasmon at 14.54 eV.", "For light polarised across c, the ε₂ of the transitions between bands is already over 1 at 0.3 eV, the lowest energy that is looked at, so no onset is given. A clear window, in which it stays under 1 just above the plasmon, is looked for only where the plasmon lies under 5 eV.", "At 633 nm, depending on the polarisation, it reflects 64% across c and 56% along c, a contrast of 7 points by the unrounded values.", "The absorption of a small sphere of it in water has no strong, clear peak between 0.5 and 5 eV, but rises to 63 μm² per μm³ by 5 eV. The sphere's plasmon needs ε₁ near −3.5 and a small ε₂.", "From 3.86 eV to 5.20 eV, ε₁ is negative for one polarisation and positive for another, and that is the widest of several such stretches. But to count as hyperbolic it has to be larger in size than ε₂ in both, and no such range is 0.05 eV wide. Within that stretch it comes nearest at 4.31 eV, where ε is 0.60 + 7.0i across c and −0.74 + 8.5i along c."]}, "run_times": {"this_property": ["r²SCAN single point with independent-particle optics (10 atoms, 324 k-points, 162-point k-mesh for the optics, 152 bands, k·p interpolation between the k-points): 95 s on 4 vCPUs (AMD EPYC)."]}}